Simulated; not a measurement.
{"formula": "SrCaAl4O8", "space_group": "Imm2", "property": "relaxed structure and formation energy", "method": {"name": "r²SCAN", "program": "dft", "known_error": "On oxides and halides in our tests, it missed measured formation enthalpies by 0.07 eV per atom and volumes by 1% on average. Its competing phases and elements may have used any of our builds. Put on one zero, their energies agreed within 0.13 meV per atom in nine of ten, but about one magnetic run in fifty ended in another state."}, "notes": ["A learned potential took the relaxation's first steps, and DFT finished it. No distortion of lower symmetry was looked for, except any that an order of spins or orbitals brings, so the crystal may be unstable against one.", "The hull is built from a list of measured and predicted phases of these elements, in the same method. Most of those were relaxed by a learned potential and then loosely by DFT, which in a few left the potential's cell as it was.", "A label such as O1 counts that element's sites, in the structure's order.", "The formation energy is relative to fcc Sr (ferromagnetic in r²SCAN, unlike the real metal; the moments lower that metal by about 8 meV per Sr atom), fcc Ca, fcc Al and O₂ molecules.", "Our list of phases has no other structure of this formula, so none was compared.", "The gap in r²SCAN is typically 20 to 30% too narrow, by our tests."], "structure": {"cell": {"a": 7.99, "b": 8.928, "c": 4.985}, "sites": [["Sr", "2a", 0, 0, 0], ["Ca", "2b", 0, 0.5, 0.4485], ["Al", "8e", 0.2084, 0.3336, 0.9738], ["O", "4c", 0.1969, 0, 0.5865], ["O", "4d", 0, 0.3309, 0.0776], ["O", "8e", 0.2127, 0.3308, 0.6204]], "relaxed_in": "r²SCAN", "before_relaxation": {"source": "a calculated one, made by putting other elements into a structure from the Materials Project or the Crystallography Open Database and relaxing it with the learned potential PET-OMat", "space_group": "Imm2", "cell": {"a": 8.069, "b": 9.009, "c": 5.055}, "sites": [["Sr", "2a", 0, 0, 0], ["Ca", "2b", 0, 0.5, 0.4563], ["Al", "8e", 0.2081, 0.3336, 0.9825], ["O", "4c", 0.1977, 0, 0.5964], ["O", "4d", 0, 0.3308, 0.0859], ["O", "8e", 0.213, 0.3305, 0.6305]]}}, "values": {"formation_energy_eV_per_atom": -3.318, "energy_above_hull_meV_per_atom": 7, "cohesive_energy_eV_per_atom": 6.24, "band_gap_eV": 5.04, "gap_is_direct": false, "least_direct_gap_eV": 5.33, "density_g_per_cm3": 3.4, "volume_Å3_per_atom": 12.7, "magnetic_order": "none", "dimensions_of_bonding": 3, "is_polar": true, "nearest_neighbours_Å": {"Al–O": 1.74, "Ca–O": 2.39, "Sr–O": 2.59}, "neighbours": {"Sr": "10 O at 2.59 to 3.32 Å [4 more O at 3.90 Å]", "Ca": "8 O (2 at 2.39, 4 at 2.43 and 2 at 3.02 Å) [2 more O at 3.48 Å]", "Al": "4 O (1 at 1.74 and 3 at 1.76 Å) [AlO₄ tetrahedron, angles 102 to 115°]", "O1": "2 Al at 1.76 Å (115° apart), 2 Sr at 2.59 and 3.32 Å and 1 Ca at 3.02 Å", "O2": "2 Al at 1.74 Å (145° apart), 1 Ca at 2.39 Å and 1 Sr at 2.98 Å", "O3": "2 Al at 1.76 Å (116° apart), 1 Ca at 2.43 Å and 1 Sr at 2.81 Å"}, "shortest_distances_of_other_pairs_Å": {"Al–Al": 2.97, "Ca–Al": 3.25, "Sr–Al": 3.41}, "lowest_mixture_of_other_formulas": [{"formula": "CaAl2O4", "space_group": "P2_1/m", "share_of_atoms": 0.5, "formation_energy_eV_per_atom": -3.327, "structure_is_from": "the Materials Project"}, {"formula": "SrAl2O4", "space_group": "P2_1", "share_of_atoms": 0.5, "formation_energy_eV_per_atom": -3.323, "structure_is_from": "the Materials Project"}], "energy_above_that_mixture_meV_per_atom": 7}, "notes_on_the_results": {"notes": ["Through its 10 O, Sr shares faces with 2 Ca, edges with 2 Sr and 8 Al, and corners with 4 Ca and 4 Al. Through its 8 O, Ca shares faces with 2 Sr, edges with 4 Al, and corners with 4 Sr and 8 Al. Through its 4 O, Al shares edges with 2 Sr and 1 Ca, and corners with 1 Sr, 2 Ca and 4 Al (Al–O–Al 115 to 145°).", "No moments survive from a start with parallel spins.", "The band gap is indirect, from the zone-boundary point k = (0, 0.5, 0.5) to Γ. The least direct gap lies at Γ. Here k is in the reciprocal axes of the conventional cell."]}, "run_times": {"relaxation_and_ground_state": ["The learned potential PET-MAD, first guess at the structure, which DFT may not use (14 atoms): 12 s on 4 vCPUs (Intel Xeon).", "r²SCAN single point, 2 runs (14 atoms): 14 s (72 k-points, spin-polarised) and 16 s (256 k-points) on 4 vCPUs.", "r²SCAN relaxation (14 atoms, 72 k-points, 5 steps): 10 s on 4 vCPUs (AMD EPYC).", "r²SCAN single point with band energies, 3 runs (14 atoms, 72 k-points): from 9 s (bands at 15 k-points) to 16 s (bands at 71 k-points) on 4 vCPUs (AMD EPYC), summing to 37 s.", "Together these used 5.9 vCPU-minutes."]}}